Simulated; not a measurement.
{"material": "amorphous SiO₂/largely crystalline HfO₂ with an oxide layer of 75% Zr and 25% B", "family": "dipole layers between amorphous silica and largely crystalline hafnia", "design": {"dopant": "B", "codopant": "Zr", "share": 75}, "added_cations_1e14_per_cm2": {"B": 1.81, "Zr": 5.44}, "method": "Learned potentials made this structure. NEP89 quenched the two films, and PET-MAD relaxed them, and then, with every mass set to 25 u, melted the middle of the stack at 5000 K, held it at 3200 K for 4.5 ps, cooled it to 1400 K in 9 ps and then to 100 K, and relaxed it. r²SCAN at 500 eV (PAW, Γ point, dipole correction) then relaxed it for up to 12 steps, towards 0.12 eV/Å. Atoms tagged 0 stayed where the potentials put them, and those tagged 2 moved as one body. The undoped stacks' and crystalline oxides' values were calculated beforehand in the DFT code, with the same PAW files. A threshold shift is the vacuum step of a blank, which is the same stack with a layer of HfO₂, less this stack's.", "check_against_measurements": "This method missed its check: for six elements, differences between mean shifts were 0.32 V off, where 0.25 was allowed and predicting no change gives 0.44. That supports a large change's direction, and not its size. The other quantities are unchecked. No measured shift was compared for B. No measured shift was compared for Zr.", "limits": "There is no silicon channel, gate metal or fixed charge, and the layer was put at the interface by hand. The potentials have no explicit long-range electrostatics. PET-MAD's energies favour large dipoles more than r²SCAN's do, so it probably exaggerates differences between layers. The slab's free faces can set its gap. The melt's height is fixed by an assumed volume for each oxide, which the added thickness mostly repeats.", "note": "This is one small glass. Its step scatters from glass to glass by 0.6 to 1.2 V, depending on the layer, so only the mean of many is a prediction. A state's shares are as the DFT code divides it among the atoms, and another division would give other shares.", "zero_of_the_shifts": "The blank only adds HfO₂ to HfO₂, which should shift nothing, yet its vacuum step lies 0.26 ± 0.05 V from that of the stack with no layer, for an unknown cause. So the zero of these shifts is unsure by about that much, and those from the blank were mostly more negative than the measured ones. This layer's mean shift is negative from the blank and positive from the stack with no layer, so the calculation doesn't show which way it moves a threshold.", "threshold_shift_of_all_cells_V": {"mean": -0.106, "standard_error": 0.074, "cells": 128, "mean_from_the_stack_with_no_layer": 0.158}, "r2SCAN": {"vacuum_step_hafnia_less_silica_eV": -0.85, "slab_gap_eV": 4.219, "highest_filled_state_shares": {"O": 0.94, "Si": 0.01, "Hf": 0.05, "Zr": 0.01, "B": 0.0}, "lowest_empty_state_shares": {"O": 0.33, "Si": 0.04, "Hf": 0.0, "Zr": 0.61, "B": 0.02}, "threshold_shift_V": -0.83, "largest_force_left_eV_per_angstrom": 0.049, "dopants": {"B": {"effective_coordination_number": 3.42, "oxygen_bond_angstrom": 1.424, "share_of_its_oxygens_on_Si": 0.57, "share_of_its_oxygens_on_Hf": 0.43}, "Zr": {"effective_coordination_number": 4.46, "oxygen_bond_angstrom": 2.031, "share_of_its_oxygens_on_Si": 0.48, "share_of_its_oxygens_on_Hf": 0.48}}, "Si_O_Si_bridges": 39, "oxygens_on_one_Si": 18, "O_O_bonds": 0}, "structure_from_the_learned_potentials": {"cell_angstrom": [10.5, 10.5, 29.0], "elements": "O O Si O O Si O Si Si O O O Si O O O O O O O O O O Si O O O O O Si Si O Si Si O O O O Si O O O O Si Si O Si Si Si O O Si Si O Si O O O Si O O O Si O Si O O Si O O O Si O O Hf O O O Hf O Hf O O O O O O Hf O O Hf O O O O O Hf O Hf O Hf O Hf O Hf Hf O Hf Hf Hf O Hf O O Hf O O Hf O Hf O Hf O O O O O O O O Hf Hf O Hf O O O O Hf O Hf O O O O O O Zr Zr O O Zr O O Zr O B Zr O O B O O O O Zr O", "tags": "10111001000001111011110001100110010111100010001010000010110100100001101012122121121112211211112112221122221222212121212211221221111211122221121211111111111111111111111", "positions_angstrom": [[6.956, 8.027, 11.396], [4.267, 9.809, 8.689], [1.615, 0.826, 11.811], [7.535, 4.544, 14.062], [0.17, 1.535, 11.592], [1.011, 0.326, 6.642], [6.202, 9.382, 6.768], [0.377, 9.701, 13.888], [4.406, 6.244, 7.11], [1.91, 1.123, 5.54], [3.037, 5.492, 7.501], [6.726, 3.792, 5.081], [10.164, 8.204, 6.529], [0.953, 6.176, 9.95], [9.297, 0.903, 16.615], [1.224, 9.984, 15.232], [9.818, 4.183, 10.376], [7.624, 4.59, 7.499], [2.433, 8.379, 9.905], [1.218, 9.902, 12.528], [2.604, 1.55, 12.882], [2.402, 0.461, 10.41], [8.337, 10.475, 7.759], [10.288, 6.881, 9.07], [7.386, 8.302, 8.808], [1.668, 3.792, 9.13], [8.538, 9.905, 10.742], [5.408, 3.419, 7.362], [9.9, 5.67, 8.064], [2.97, 7.371, 11.091], [6.379, 8.122, 15.265], [10.489, 1.35, 7.347], [3.357, 1.663, 6.067], [0.914, 4.581, 10.311], [8.288, 2.269, 6.427], [1.937, 4.29, 11.549], [5.884, 5.945, 12.332], [2.657, 3.505, 15.51], [8.039, 8.428, 10.3], [9.252, 4.658, 5.577], [2.946, 2.609, 7.348], [0.332, 9.541, 5.916], [7.696, 7.204, 15.25], [2.288, 4.052, 7.676], [7.985, 3.82, 6.109], [8.599, 2.178, 9.063], [8.442, 3.377, 10.132], [4.647, 9.438, 7.148], [2.716, 9.867, 9.251], [0.233, 6.815, 5.894], [1.908, 10.267, 7.866], [6.268, 4.406, 8.352], [8.918, 1.454, 7.665], [4.84, 5.424, 5.745], [1.14, 6.914, 13.693], [10.433, 8.205, 8.143], [4.33, 8.067, 11.642], [6.919, 4.117, 9.841], [7.622, 9.087, 7.422], [9.225, 7.31, 10.229], [4.16, 0.255, 6.295], [5.475, 5.844, 8.319], [6.546, 3.815, 15.144], [4.175, 7.852, 6.901], [10.364, 5.351, 6.532], [8.543, 8.26, 6.369], [1.026, 4.237, 6.675], [5.718, 7.564, 12.297], [6.722, 9.638, 15.717], [4.233, 2.712, 5.151], [7.943, 2.821, 11.568], [5.255, 3.833, 5.766], [8.776, 5.791, 18.827], [6.74, 0.706, 23.859], [2.074, 2.275, 19.762], [6.743, 4.206, 23.869], [1.489, 0.704, 23.86], [0.962, 2.732, 18.175], [2.785, 9.446, 23.49], [6.168, 1.639, 18.022], [6.999, 6.031, 19.817], [9.51, 2.454, 22.1], [8.143, 0.614, 20.067], [7.302, 1.048, 13.349], [5.252, 7.34, 16.197], [9.182, 7.706, 23.912], [6.788, 5.952, 21.907], [4.446, 7.673, 18.437], [2.868, 4.236, 19.789], [6.785, 9.456, 21.902], [1.73, 5.815, 19.902], [8.342, 9.438, 18.265], [0.35, 7.647, 20.15], [5.551, 7.629, 20.23], [6.789, 2.462, 21.905], [2.848, 8.808, 17.68], [9.915, 4.154, 18.285], [1.537, 5.95, 21.907], [2.787, 2.45, 23.493], [6.741, 7.707, 23.86], [6.89, 9.519, 19.785], [6.177, 4.179, 20.152], [8.036, 9.452, 23.486], [4.257, 9.448, 22.1], [0.123, 0.704, 22.386], [8.038, 2.452, 23.49], [8.046, 7.811, 20.113], [8.037, 5.953, 23.492], [2.786, 5.948, 23.495], [0.122, 7.703, 22.386], [3.93, 7.7, 23.917], [9.524, 0.66, 18.532], [3.935, 4.198, 23.919], [9.354, 4.487, 16.412], [5.371, 7.7, 22.389], [2.916, 7.534, 19.819], [4.26, 5.95, 22.106], [4.484, 0.731, 17.835], [1.489, 7.7, 23.862], [0.126, 4.203, 22.39], [3.558, 2.522, 18.197], [1.791, 9.344, 19.682], [9.182, 0.7, 23.911], [9.508, 9.454, 22.094], [1.19, 5.441, 17.974], [3.93, 0.695, 23.913], [1.54, 2.46, 21.906], [10.492, 8.112, 13.908], [0.246, 4.364, 20.282], [5.415, 9.414, 18.32], [7.85, 0.705, 15.278], [5.376, 4.202, 22.394], [5.335, 3.305, 14.052], [6.884, 2.268, 19.748], [3.953, 5.797, 17.376], [4.262, 2.452, 22.106], [1.535, 9.451, 21.903], [9.185, 4.201, 23.913], [5.371, 0.7, 22.387], [0.391, 9.412, 18.221], [9.458, 7.792, 18.623], [1.492, 4.203, 23.868], [9.508, 0.07, 13.867], [9.51, 5.953, 22.103], [7.126, 2.483, 15.762], [0.526, 0.718, 20.144], [2.084, 7.106, 15.007], [1.37, 8.383, 16.374], [2.726, 4.15, 17.372], [1.938, 7.147, 12.322], [0.179, 5.631, 13.831], [9.183, 5.92, 15.161], [5.597, 0.699, 20.333], [4.074, 0.914, 15.878], [3.598, 2.17, 14.479], [4.328, 3.842, 11.575], [3.268, 4.648, 11.278], [8.76, 0.867, 12.065], [2.999, 0.433, 19.423], [3.486, 5.871, 10.665], [5.359, 5.973, 16.838], [5.775, 8.202, 13.76], [5.849, 4.852, 16.151], [10.108, 7.32, 16.681], [6.087, 6.326, 18.078], [6.202, 4.069, 12.304], [8.709, 2.677, 18.838]]}, "structure_after_r2SCAN": {"cell_angstrom": [10.5, 10.5, 29.0], "elements": "O O Si O O Si O Si Si O O O Si O O O O O O O O O O Si O O O O O Si Si O Si Si O O O O Si O O O O Si Si O Si Si Si O O Si Si O Si O O O Si O O O Si O Si O O Si O O O Si O O Hf O O O Hf O Hf O O O O O O Hf O O Hf O O O O O Hf O Hf O Hf O Hf O Hf Hf O Hf Hf Hf O Hf O O Hf O O Hf O Hf O Hf O O O O O O O O Hf Hf O Hf O O O O Hf O Hf O O O O O O Zr Zr O O Zr O O Zr O B Zr O O B O O O O Zr O", "tags": "10111001000001111011110001100110010111100010001010000010110100100001101012122121121112211211112112221122221222212121212211221221111211122221121211111111111111111111111", "positions_angstrom": [[6.97, 8.042, 11.413], [4.267, 9.809, 8.689], [1.617, 0.747, 11.792], [7.536, 4.274, 13.963], [0.191, 1.49, 11.622], [1.011, 0.326, 6.642], [6.202, 9.382, 6.768], [0.418, 9.55, 13.848], [4.406, 6.244, 7.11], [1.91, 1.123, 5.54], [3.037, 5.492, 7.501], [6.726, 3.792, 5.081], [10.164, 8.204, 6.529], [0.949, 6.16, 9.938], [9.31, 0.487, 16.56], [1.274, 9.734, 15.204], [9.807, 4.164, 10.402], [7.624, 4.59, 7.499], [2.447, 8.328, 9.851], [1.243, 9.812, 12.49], [2.679, 1.419, 12.813], [2.379, 0.415, 10.377], [8.337, 10.475, 7.759], [10.288, 6.881, 9.07], [7.386, 8.302, 8.808], [1.65, 3.784, 9.12], [8.62, 9.854, 10.683], [5.408, 3.419, 7.362], [9.9, 5.67, 8.064], [2.98, 7.296, 11.022], [6.386, 7.777, 15.212], [10.489, 1.35, 7.347], [3.357, 1.663, 6.067], [0.902, 4.564, 10.311], [8.288, 2.269, 6.427], [1.929, 4.26, 11.537], [5.951, 5.833, 12.188], [2.768, 3.115, 15.458], [8.046, 8.396, 10.296], [9.252, 4.658, 5.577], [2.946, 2.609, 7.348], [0.332, 9.541, 5.916], [7.695, 6.848, 15.142], [2.288, 4.052, 7.676], [7.985, 3.82, 6.109], [8.599, 2.178, 9.063], [8.444, 3.345, 10.15], [4.647, 9.438, 7.148], [2.713, 9.83, 9.234], [0.233, 6.815, 5.894], [1.908, 10.267, 7.866], [6.268, 4.406, 8.352], [8.918, 1.454, 7.665], [4.84, 5.424, 5.745], [1.11, 6.747, 13.575], [10.433, 8.205, 8.143], [4.354, 7.967, 11.563], [6.922, 4.082, 9.834], [7.622, 9.087, 7.422], [9.208, 7.257, 10.221], [4.16, 0.255, 6.295], [5.475, 5.844, 8.319], [6.576, 3.488, 15.024], [4.175, 7.852, 6.901], [10.364, 5.351, 6.532], [8.543, 8.26, 6.369], [1.026, 4.237, 6.675], [5.729, 7.444, 12.234], [6.773, 9.28, 15.672], [4.233, 2.712, 5.151], [7.93, 2.721, 11.549], [5.255, 3.833, 5.766], [8.808, 5.305, 18.711], [6.792, 0.211, 23.755], [2.11, 1.814, 19.663], [6.795, 3.711, 23.765], [1.541, 0.209, 23.756], [1.036, 2.291, 18.056], [2.836, 8.952, 23.386], [6.264, 1.148, 17.9], [7.029, 5.552, 19.708], [9.562, 1.959, 21.996], [8.183, 0.14, 19.988], [7.286, 0.745, 13.284], [5.271, 6.963, 16.131], [9.234, 7.211, 23.808], [6.84, 5.458, 21.803], [4.462, 7.228, 18.359], [2.905, 3.785, 19.679], [6.837, 8.961, 21.798], [1.746, 5.354, 19.798], [8.374, 8.96, 18.178], [0.378, 7.165, 20.042], [5.585, 7.14, 20.134], [6.841, 1.967, 21.801], [2.87, 8.388, 17.597], [9.958, 3.683, 18.144], [1.589, 5.455, 21.803], [2.839, 1.955, 23.389], [6.793, 7.212, 23.756], [6.931, 9.039, 19.687], [6.216, 3.699, 20.043], [8.088, 8.958, 23.382], [4.309, 8.954, 21.996], [0.175, 0.209, 22.282], [8.089, 1.957, 23.386], [8.084, 7.322, 20.011], [8.089, 5.458, 23.388], [2.838, 5.453, 23.391], [0.174, 7.208, 22.282], [3.982, 7.205, 23.813], [9.548, 0.183, 18.462], [3.987, 3.703, 23.815], [9.411, 4.076, 16.266], [5.423, 7.205, 22.285], [2.935, 7.076, 19.731], [4.311, 5.455, 22.002], [4.551, 0.278, 17.764], [1.54, 7.205, 23.758], [0.178, 3.708, 22.286], [3.626, 2.055, 18.133], [1.828, 8.886, 19.597], [9.233, 0.205, 23.807], [9.56, 8.959, 21.99], [1.222, 4.989, 17.872], [3.981, 0.2, 23.809], [1.591, 1.965, 21.802], [10.504, 7.974, 13.802], [0.285, 3.877, 20.164], [5.447, 8.95, 18.243], [7.865, 0.369, 15.224], [5.428, 3.707, 22.29], [5.372, 3.011, 13.922], [6.94, 1.802, 19.639], [3.975, 5.39, 17.291], [4.314, 1.958, 22.002], [1.587, 8.956, 21.799], [9.237, 3.706, 23.809], [5.423, 0.205, 22.283], [0.412, 8.95, 18.137], [9.484, 7.31, 18.526], [1.544, 3.708, 23.764], [9.56, -0.061, 13.842], [9.561, 5.458, 21.999], [7.163, 2.169, 15.655], [0.565, 0.248, 20.043], [2.062, 6.837, 14.887], [1.375, 8.074, 16.288], [2.794, 3.706, 17.33], [1.949, 7.067, 12.245], [0.124, 5.475, 13.646], [9.202, 5.572, 15.076], [5.642, 0.232, 20.215], [4.177, 0.495, 15.802], [3.72, 1.802, 14.436], [4.309, 3.762, 11.484], [3.258, 4.587, 11.223], [8.776, 0.772, 12.056], [3.03, -0.033, 19.346], [3.482, 5.795, 10.581], [5.376, 5.585, 16.744], [5.71, 7.945, 13.746], [5.846, 4.475, 16.041], [10.14, 6.911, 16.557], [6.128, 5.893, 17.976], [6.178, 3.941, 12.216], [8.766, 2.214, 18.751]]}, "run_times": ["melt and quench of 2 cells with the learned potential PET-MAD, 64 runs (167 atoms): 2,121 to 6,222 s each on 4 vCPUs (AMD EPYC, Intel Xeon).", "r²SCAN relaxation, 128 runs (167 atoms): 126 to 1,137 s each on 16 vCPUs (AMD EPYC, Intel Xeon).", "HSE06 single point, 4 runs (167 atoms): 639 to 1,405 s each on 16 vCPUs (AMD EPYC, Intel Xeon)."]}